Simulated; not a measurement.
{"formula": "ErSi", "space_group": "Cmcm", "property": "phonon-limited electrical resistivity", "method": {"name": "Harmonic phonons and their coupling to the electrons by linear response in r²SCAN, without spin–orbit coupling, and then the Boltzmann equation, whose result our own script scales to the converged plasma energy", "program": "our DFT code", "known_error": "In our tests it gave 0.35 to 1.6 times the measured resistivities of 37 compounds, and typically 0.85 times, but no crystal in those tests has 4f moments."}, "notes": ["The mesh of phonons stands for a supercell 11 Å wide. The electrons' smearing of 0.4 eV, with which the phonons were calculated, can hide a weak charge-density wave. For the sums over the Fermi surface, the phonons and their coupling were interpolated onto a much denser mesh.", "The resistivity that is given without an axis is the inverse of the conductivity's mean over directions, the mean free path is a mean too, and the plasma energy a root mean square.", "The 4f moments of Er, which would scatter the carriers too, are left out.", "In our tests on 20 superconductors, λ in r²SCAN was typically 1.5 times the value inferred from experiment.", "The remaining notes are on the crystal's structure and ground state.", "Er is calculated as trivalent, with its 4f electrons held in the core, so their moment and levels are left out. Its PAW file is pslibrary's, regenerated with an added f projector that was set by agreement with VASP."], "caution": "Some of these results are doubtful; see the notes after them.", "values": {"resistivity_300K_microohm_cm": 22, "resistivity_by_axis_300K_microohm_cm": {"a": 64, "b": 35, "c": 11}, "resistivity_rise_300K_percent_per_K": 0.38, "resistivity_77K_microohm_cm": 3.0, "resistivity_of_8nm_wire_along_best_of_three_axes_300K_microohm_cm": 16, "current_weighted_mean_free_path_300K_nm": 8.5, "drude_lifetime_300K_fs": 14, "electronic_thermal_conductivity_by_wiedemann_franz_300K_W_per_m_K": 33, "plasma_energy_eV": 4.0, "plasma_energy_by_axis_eV": {"a": 2.2, "b": 3.0, "c": 5.8}, "root_mean_square_fermi_speed_1e6_m_per_s": 0.54, "states_of_both_spins_at_fermi_level_per_eV_per_atom": 0.44, "electron_phonon_coupling_lambda": 0.27, "transport_electron_phonon_coupling": 0.32, "phonon_energy_below_which_half_of_the_transport_coupling_lies_meV": 15, "phonon_energy_below_which_half_of_the_resistivity_at_77K_lies_meV": 13}, "structure": {"cell": {"a": 4.221, "b": 10.402, "c": 3.795}, "sites": [["Er", "4c", 0, 0.1403, 0.25], ["Si", "4c", 0, 0.423, 0.25]], "relaxed_in": "r²SCAN", "starting_structure": "a measured one from the Crystallography Open Database"}, "ground_state": {"method": "r²SCAN", "program": "our DFT code", "energy_above_hull_meV_per_atom": 0, "magnetic_order_without_4f_moments": "none"}, "notes_on_the_results": {"notes": ["In μΩ cm, the resistivity is 1207 times the transport coupling, λ_tr, over the square of the plasma energy in eV, times 0.93 for how fully 300 K excites the phonons, and times 0.99 for the rest: the current favours the states that scatter least, and the bands change within kT of the Fermi level. The rise with temperature and the value at 77 K are by Ziman's formula, which at 77 K lay 10 to 80% above the full Boltzmann equation in our tests.", "The wire is a square one along c, the best of three directions at right angles, whose walls scatter every electron diffusely. Wires in other directions may differ: in our two tests on cubic metals, they gave up to 7% more in NiAl, and about twice as much in ReO₃.", "The mean free path isn't scaled to the converged plasma energy, and its convergence with the mesh for the Fermi surface wasn't checked. With an eighth of the points on the mesh for the Fermi surface, the resistivity comes out 1% lower, and the wire's differs by 1%. The full mesh's density of states is within 3% of the converged one. The phonons' own mesh wasn't refined. The phonons were calculated directly at none of the wavevectors that would double the primitive cell, so an instability there could be missed."]}, "run_times": {"this_property": ["Our DFT code, r²SCAN single point (4 atoms, 120 k-points): 7 s on 4 vCPUs (Intel Xeon).", "Our DFT code, r²SCAN relaxation (4 atoms, 448 k-points, 3 steps): 5 s on 4 vCPUs (AMD EPYC).", "Our DFT code, r²SCAN relaxation (4 atoms, 2,600 k-points, 3 steps): 8 s on 16 vCPUs (AMD EPYC).", "Our DFT code, r²SCAN DFPT electron–phonon coupling with its ground state, Boltzmann resistivity and Eliashberg equations (4 atoms, 9×9×9 k-mesh, 3×3×3 q-mesh, 22×22×22 fine k- and q-mesh): 5.9 min on 60 vCPUs (AMD EPYC).", "Together these used 5.9 vCPU-hours."]}}